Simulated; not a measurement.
{"formula": "BaCoS2", "space_group": "P2_1/m", "property": "magnetic ground state among collinear orders", "method": {"name": "r²SCAN", "program": "dft", "known_error": "On insulators without a U in our tests, it told rightly whether a magnet has a net moment or is an antiferromagnet in 124 of 135, missed measured ordered moments by 0.4 μB on average, and gave an order to 9 of 22 that really have none."}, "notes": ["The moments are spins alone, and a site's is that within a sphere whose radius is about 0.4 of its atom's shortest bond.", "A label such as S2 counts that element's sites, in the structure's order.", "r²SCAN's large moments can open a gap in a chalcogenide or pnictide of Fe, Co or Ni that is really a metal, as FeSe is, though a real gap may also be over twice as wide."], "caution": "Some of these results are doubtful; see the notes after them.", "structure": {"cell": {"a": 4.764, "b": 4.343, "c": 8.952, "beta": 90.95}, "sites": [["Ba", "2e", 0.2345, 0.25, 0.3038], ["Co", "2e", 0.2757, 0.25, 0.91], ["S", "2e", 0.2524, 0.25, 0.6548], ["S", "2e", 0.7546, 0.25, 0.9821]], "relaxed_in": "r²SCAN", "starting_structure": "a measured one from the Crystallography Open Database"}, "values": {"magnetic_order": "antiferromagnetic", "kind_of_order_is_decided_in_this_method": true, "net_moment_μB_per_formula_unit": 0.0, "site_moments_μB": {"Co": [2.22, -2.22], "S2": [0.06, -0.06], "S1": [0.06, -0.06]}, "list_of_orders": [{"order": "spins opposed in half of the Co–Co pairs at 3.58 Å, 3/4 at 4.49 Å and half at 7.98 Å", "energy_meV_per_magnetic_atom": -43}, {"order": "spins opposed in half of the Co–Co pairs at 3.58 Å, all at 4.49 Å and half at 7.98 Å", "energy_meV_per_magnetic_atom": -42}, {"order": "the ground state's order (spins opposed in half of the Co–Co pairs at 3.58 Å, half at 4.49 Å and half at 7.98 Å)", "energy_meV_per_magnetic_atom": -42}, {"order": "spins opposed in all of the Co–Co pairs at 3.58 Å, none at 4.49 Å and all at 7.98 Å", "energy_meV_per_magnetic_atom": -3.8}, {"order": "parallel spins", "energy_meV_per_magnetic_atom": 0}]}, "measured": ["The measured magnetic order is antiferromagnetic, in a stripe pattern, by neutron diffraction (quoted by Abushammala et al., arXiv:2302.12208, 2023).", "The measured ordered moment of its Co atoms is about 3 μB, by neutron diffraction, on a powder (Mandrus et al., Journal of Applied Physics, 1997).", "A real order can be non-collinear, or repeat over a longer distance than any of the few arrangements that are calculated.", "An ordered moment that is measured by neutrons includes the orbital part, and in an antiferromagnet is lowered by zero-point fluctuations of the spins, while a calculated one is the spin within a sphere."], "ground_state": {"method": "r²SCAN", "program": "dft", "energy_above_hull_meV_per_atom": 53}, "notes_on_the_results": {"notes": ["By their coarse meshes of k-points, the list's energies can be several meV off.", "The crystal's relaxation began in space group Cmme with 8 atoms in the primitive cell, and didn't keep that symmetry.", "Spins are opposed in all of the Co–Co pairs at 3.41 Å and in none at 3.45 Å. The spins form alternating (012) layers, 3.1 Å apart. The pairs that S bridges at over 140° are Co–S–Co at 4.76 Å (150°), all parallel.", "This is the lowest state found from eight collinear starts. The list's distances and energies, per Co, are from rougher runs with fewer k-points, on the structure relaxed from parallel spins. With the two compared states relaxed and with the full k-points, this state lies 133 meV per Co below parallel spins. The order that is lowest in the list has no final run to set against this one, so the pattern of the opposed spins is in doubt. The list leaves out further states, from −3.2 up.", "This order ends lower than in the list, after a relaxation that strains the crystal by up to 6.0% and shifts atoms by up to 0.16 Å."]}}